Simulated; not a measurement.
{"formula": "LiSnF5", "space_group": "C2/c", "property": "electric field gradients and quadrupole couplings", "method": {"name": "r²SCAN", "program": "dft", "known_error": "In our tests on 74 crystals, 83 quadrupole couplings of various elements lay typically 10% from the measured ones, and within 25% four times in five, though small ones can be far off."}, "notes": ["The gradients are for atoms at rest. Vzz is the tensor's principal value of largest size. A coupling is the size of eQVzz/h, for the isotope's tabulated quadrupole moment Q (Stone, IAEA, INDC(NDS)-0833, 2021). A site's number counts its element's sites in the structure's order.", "Spin–orbit coupling is left out, which can move the gradients at and beside Sn. In our tests it moved some heavy elements' by next to nothing, and Bi's in Bi₂Se₃ by over half.", "The remaining notes are on the crystal's structure and ground state.", "The gap of a halide in r²SCAN is typically 25 to 35% too narrow, by our tests."], "values": {"sites": {"Li": {"Vzz_1e21_V_per_m2": -0.085, "asymmetry": 0.11, "Vzz_axis": "at 28° to its shortest bond (to F)", "isotope": "7Li", "quadrupole_coupling_size_MHz": 0.082, "highest_NQR_line_MHz": 0.041}, "Sn": {"Vzz_1e21_V_per_m2": 17.9, "asymmetry": 0.05}, "F1": {"Vzz_1e21_V_per_m2": 14.6, "asymmetry": 0.17}, "F2": {"Vzz_1e21_V_per_m2": 12.9, "asymmetry": 0.14}, "F3": {"Vzz_1e21_V_per_m2": 13.1, "asymmetry": 0.04}}}, "structure": {"cell": {"a": 8.201, "b": 7.079, "c": 7.886, "beta": 119.65}, "sites": [["Li", "4e", 0, 0.4248, 0.25], ["Sn", "4a", 0, 0, 0], ["F", "4e", 0, 0.9208, 0.25], ["F", "8f", 0.0381, 0.2612, 0.453], ["F", "8f", 0.231, 0.4583, 0.8512]], "relaxed_in": "r²SCAN", "starting_structure": "a calculated one from the Alexandria database"}, "ground_state": {"method": "r²SCAN", "program": "dft", "energy_above_hull_meV_per_atom": 8, "magnetic_order": "none"}, "run_times": {"this_property": ["r²SCAN single point with electric field gradients (14 atoms, 192 k-points): 25 s on 4 vCPUs (Intel Xeon)."]}}